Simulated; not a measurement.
{"material": "amorphous Nd₀.₆Sc₀.₄O₁.₂₉N₀.₁₄ on monolayer WSe₂", "family": "amorphous insulators on monolayer channels", "design": {"channel": "WSe2", "host": "Nd", "guest": "Sc", "share": 0.4, "nitrogen": 0.1}, "what": "one periodic stack of amorphous Nd₀.₆Sc₀.₄O₁.₂₉N₀.₁₄ and monolayer WSe₂, with two interfaces", "formula": "Nd30Sc20W12H8N8O67Se24", "method": "A stack is periodic, with one perfect trigonal prismatic sheet of 12 formula units between the two faces of a film of the insulator. The film was melted and quenched alone by the learned potential PET-MAD, with every mass set to 25 u, and four hydrogens on each face, which extra anions balance (two H₂O in an oxide). Restraints kept it within 21 Å, the anions apart, and each hydrogen on an anion near its face. That potential, with D3's dispersion, laid the sheet on the film and set the stack's height. Then r²SCAN+rVV10 relaxed its atoms for up to about eight steps at Γ, and r²SCAN at one other k-point lined up the sheet and the film's middle by the potentials at their atoms. The insulator's edges are medians over 6 cells of the glass alone, which PET-MAD quenched and r²SCAN relaxed. They are from PBE0 with 1/ε∞ of exact exchange, in one snapshot of PET-MAD's zero-point and 300 K vibrations. The sheet is cut from the 2H crystal, as r²SCAN+rVV10 relaxes that. Its edges are the free sheet's in HSE06, each moved as spin–orbit coupling moves r²SCAN's. The code is our DFT code, but for the crystal, the spin–orbit shifts and the glass's ε∞, which are VASP's.", "check_against_measurements": {"summary": "This method failed its check, against 20 barriers for holes by photoemission on MoS₂ and WS₂ of one or more layers. A change of insulator was 1.31 eV off (root mean square), where 0.5 was allowed and predicting no change gives 1.28. The values were 1.0 eV off, and the worst, one each of TiO₂ and ZnO, 2.5 eV. Three changes of channel on silica were 0.95 eV off, against 0.57. Six conduction edges by internal photoemission were from 0.4 eV too low to 1.4 eV too high. These figures are from before hydrogen was tethered to the anions in the melt. The channel's gap, which the barrier for electrons subtracts, is unchecked, as are the density, the permittivity and the bonds.", "properties": {}}, "known_limit": "Where our DFT code holds a lanthanide's 4f shell in the core, it uses pslibrary's PAW files with an added f projector. That projector was set by agreement with VASP, so a repeat in VASP isn't wholly independent.", "caveats": ["The barriers rest on the dipoles of the film's faces, which the potential and the assumed amount of hydrogen set, and the standard errors leave that out. The potential feels no long-range field, and nothing keeps a film unpolarised. So a stack's barriers are for the film's middle, between faces whose own can differ by 2 eV. An insulator that is grown on a sheet may meet it quite differently, and its screening of the sheet's gap isn't included.", "A stack has a gap if r²SCAN gives it over 0.3 eV at its one k-point. The others are averaged in, and the mean is unsound if they are the majority.", "The learned potential treated Nd as La. DFT has Nd with its 4f shell in the core, so the edges leave out any 4f levels.", "By our own rule, a cell is partly crystallised if its cations' strongest Bragg peak is over half a perfect crystal's. Glassy ones have 0.15 to 0.4 of it, and some lie between.", "The hybrid's gaps of these glasses can miss those of real films by about 2 eV either way. Silica's is 9.9 eV against a measured 8.9 (Afanas'ev and Stesmans, 2000).", "The quick quench leaves defects in some films, such as molecules of water, or silicon with under four anions."], "this_stack": {"electron_barrier_ev": 2.512, "hole_barrier_ev": -0.084, "r2scan_gap_at_one_k_point_ev": 0.757}, "mean_of_all_stacks": {"electron_barrier_ev": 2.595, "hole_barrier_ev": -0.166, "percent_with_a_gap": 86.667}, "partly_crystallised": false, "strongest_bragg_peak_of_the_cations": 0.267, "closest_pair_across_without_hydrogen": {"atoms": "Se–O", "angstrom": 2.93}, "hydrogens_on_no_anion": 0, "oxygens_with_two_or_more_hydrogens": 0, "quench_ps": 15.3, "structure_from_learned_potential": {"lattice_angstrom": [[11.424, 0.0, 0.0], [-5.712, 9.894, 0.0], [0.0, 0.0, 25.794]], "sites_fractional": [["W", 0.1537, 0.6613, 0.0581], ["Se", 0.8207, 0.3267, 0.9932], ["Se", 0.8203, 0.328, 0.1225], ["W", 0.3222, 0.9943, 0.0579], ["Se", 0.989, 0.6613, 0.9928], ["Se", 0.9863, 0.6591, 0.1224], ["W", 0.1553, 0.163, 0.0576], ["Se", 0.8207, 0.8264, 0.9946], ["Se", 0.8203, 0.8263, 0.1232], ["W", 0.3222, 0.494, 0.0582], ["Se", 0.9867, 0.1589, 0.9936], ["Se", 0.9878, 0.1603, 0.1226], ["W", 0.4868, 0.828, 0.0587], ["Se", 0.1538, 0.4927, 0.9947], ["Se", 0.154, 0.4925, 0.1214], ["W", 0.4865, 0.3264, 0.0569], ["Se", 0.1542, 0.9942, 0.9944], ["Se", 0.155, 0.9955, 0.121], ["W", 0.6535, 0.6611, 0.0583], ["Se", 0.3211, 0.3288, 0.9928], ["Se", 0.3222, 0.328, 0.1224], ["W", 0.8205, 0.9934, 0.0588], ["Se", 0.4869, 0.6621, 0.9945], ["Se", 0.4876, 0.661, 0.1231], ["W", 0.654, 0.161, 0.0582], ["Se", 0.3205, 0.8269, 0.9935], ["Se", 0.3204, 0.8278, 0.1228], ["W", 0.8219, 0.4943, 0.0571], ["Se", 0.4872, 0.1595, 0.9929], ["Se", 0.4879, 0.1619, 0.1222], ["W", 0.9866, 0.8255, 0.0582], ["Se", 0.6545, 0.4946, 0.993], ["Se", 0.6534, 0.4927, 0.1203], ["W", 0.986, 0.3255, 0.0579], ["Se", 0.6536, 0.9937, 0.9948], ["Se", 0.6539, 0.9945, 0.1233], ["O", 0.1393, 0.1091, 0.3339], ["O", 0.569, 0.6055, 0.8805], ["Nd", 0.5041, 0.9248, 0.4603], ["O", 0.5821, 0.1576, 0.487], ["O", 0.1867, 0.5901, 0.8726], ["O", 0.5221, 0.3702, 0.5142], ["O", 0.4234, 0.1264, 0.751], ["O", 0.0801, 0.6767, 0.6864], ["O", 0.6818, 0.0202, 0.7975], ["O", 0.1323, 0.9135, 0.7537], ["Sc", 0.9102, 0.8079, 0.5085], ["Nd", 0.6084, 0.2874, 0.695], ["Nd", 0.7045, 0.3314, 0.5531], ["O", 0.0179, 0.2159, 0.2701], ["Nd", 0.393, 0.1779, 0.8461], ["O", 0.9877, 0.0648, 0.7619], ["Nd", 0.1809, 0.1769, 0.4848], ["Nd", 0.3798, 0.3087, 0.3444], ["Sc", 0.2312, 0.8633, 0.7021], ["Nd", 0.2369, 0.1588, 0.7233], ["O", 0.9065, 0.3226, 0.3566], ["Nd", 0.9039, 0.8339, 0.7282], ["Nd", 0.8589, 0.707, 0.2829], ["O", 0.5292, 0.5811, 0.5959], ["N", 0.7697, 0.7607, 0.4525], ["O", 0.1488, 0.1932, 0.6439], ["O", 0.2448, 0.012, 0.6538], ["N", 0.929, 0.831, 0.6368], ["Nd", 0.2042, 0.8037, 0.8298], ["Sc", 0.6332, 0.8891, 0.3434], ["Nd", 0.9797, 0.6425, 0.6042], ["Nd", 0.3737, 0.6929, 0.5951], ["Nd", 0.1224, 0.1119, 0.2441], ["Nd", 0.3017, 0.5721, 0.397], ["O", 0.0158, 0.1802, 0.4326], ["O", 0.078, 0.8766, 0.2373], ["O", 0.367, 0.6245, 0.4993], ["Sc", 0.8715, 0.9687, 0.4325], ["Sc", 0.0204, 0.1962, 0.351], ["Sc", 0.0854, 0.0127, 0.607], ["N", 0.5853, 0.3034, 0.3301], ["Nd", 0.0098, 0.1054, 0.8523], ["O", 0.3582, 0.8879, 0.5373], ["O", 0.8394, 0.0151, 0.3626], ["Sc", 0.6732, 0.6534, 0.3871], ["Nd", 0.6039, 0.8002, 0.8244], ["O", 0.129, 0.3812, 0.7946], ["Nd", 0.5259, 0.5599, 0.7173], ["N", 0.2342, 0.0539, 0.5494], ["Nd", 0.6379, 0.3633, 0.237], ["Nd", 0.2563, 0.8157, 0.2906], ["O", 0.3267, 0.5355, 0.6672], ["O", 0.1685, 0.6239, 0.3432], ["O", 0.9311, 0.2552, 0.8751], ["O", 0.6954, 0.7535, 0.3226], ["O", 0.9982, 0.3933, 0.6982], ["O", 0.4971, 0.4868, 0.4103], ["O", 0.2283, 0.2345, 0.8705], ["O", 0.0801, 0.8139, 0.3441], ["O", 0.9539, 0.0016, 0.5404], ["Nd", 0.701, 0.1631, 0.8686], ["Nd", 0.6853, 0.4979, 0.8245], ["O", 0.6181, 0.058, 0.387], ["O", 0.8069, 0.4282, 0.6308], ["Nd", 0.8607, 0.1794, 0.7381], ["O", 0.2018, 0.346, 0.5444], ["Sc", 0.4987, 0.0031, 0.7672], ["N", 0.8186, 0.3354, 0.7861], ["Sc", 0.3754, 0.0207, 0.5958], ["O", 0.4216, 0.8926, 0.6417], ["O", 0.3419, 0.179, 0.4212], ["Nd", 0.329, 0.4541, 0.8477], ["Nd", 0.0389, 0.4362, 0.2834], ["Sc", 0.5396, 0.0975, 0.3249], ["O", 0.633, 0.1492, 0.2516], ["O", 0.419, 0.6159, 0.7804], ["N", 0.1326, 0.5551, 0.581], ["O", 0.6354, 0.0926, 0.704], ["O", 0.6905, 0.5706, 0.2339], ["O", 0.7743, 0.9532, 0.8858], ["O", 0.3631, 0.2322, 0.2491], ["O", 0.0633, 0.9512, 0.4474], ["O", 0.7459, 0.0111, 0.4765], ["O", 0.0352, 0.7302, 0.5088], ["O", 0.342, 0.0398, 0.3236], ["Sc", 0.9132, 0.5033, 0.7303], ["Sc", 0.1969, 0.9883, 0.3807], ["O", 0.525, 0.2111, 0.6074], ["O", 0.7482, 0.3906, 0.4355], ["O", 0.7204, 0.7202, 0.7859], ["O", 0.1257, 0.9521, 0.8648], ["Sc", 0.6324, 0.9539, 0.6533], ["O", 0.7492, 0.5301, 0.7287], ["O", 0.0957, 0.5071, 0.4453], ["Nd", 0.0304, 0.6607, 0.4119], ["O", 0.2103, 0.3826, 0.3468], ["Sc", 0.212, 0.9007, 0.4992], ["O", 0.0383, 0.5995, 0.7912], ["O", 0.6103, 0.3021, 0.875], ["O", 0.4886, 0.8979, 0.3021], ["O", 0.6644, 0.8034, 0.6819], ["Nd", 0.3767, 0.3371, 0.5976], ["O", 0.1792, 0.6323, 0.2314], ["O", 0.859, 0.4803, 0.2801], ["O", 0.4357, 0.3385, 0.6816], ["Nd", 0.5673, 0.5953, 0.5023], ["O", 0.8138, 0.6028, 0.3653], ["O", 0.7755, 0.6592, 0.5537], ["Sc", 0.7751, 0.4104, 0.3537], ["O", 0.6475, 0.872, 0.5795], ["Nd", 0.0351, 0.3302, 0.6175], ["O", 0.822, 0.1043, 0.6321], ["Sc", 0.004, 0.4234, 0.8314], ["Sc", 0.7237, 0.7537, 0.6115], ["O", 0.8713, 0.2546, 0.538], ["N", 0.4675, 0.3873, 0.7973], ["Sc", 0.1683, 0.4936, 0.5132], ["O", 0.526, 0.7663, 0.4005], ["O", 0.2635, 0.8711, 0.4276], ["N", 0.3329, 0.8195, 0.7575], ["Sc", 0.8102, 0.0508, 0.5523], ["Nd", 0.2214, 0.5747, 0.7323], ["Nd", 0.8296, 0.235, 0.4415], ["Sc", 0.5411, 0.2842, 0.4482], ["O", 0.4501, 0.0026, 0.8451], ["H", 0.6281, 0.0732, 0.2344], ["H", 0.0772, 0.851, 0.2015], ["H", 0.1982, 0.6336, 0.195], ["H", 0.3686, 0.1575, 0.2658], ["H", 0.5853, 0.6186, 0.9172], ["H", 0.1881, 0.5899, 0.9101], ["H", 0.7745, 0.9173, 0.9196], ["H", 0.1269, 0.9525, 0.9023]]}, "structure_after_r2scan": {"lattice_angstrom": [[11.424, 0.0, 0.0], [-5.712, 9.894, 0.0], [0.0, 0.0, 25.794]], "sites_fractional": [["W", 0.1108, 0.6566, 0.0596], ["Se", 0.7788, 0.3237, 0.9943], ["Se", 0.7768, 0.3222, 0.1243], ["W", 0.28, 0.9906, 0.0583], ["Se", 0.9446, 0.6562, 0.9946], ["Se", 0.9439, 0.6552, 0.1251], ["W", 0.1114, 0.1587, 0.0586], ["Se", 0.7774, 0.8207, 0.996], ["Se", 0.7778, 0.8218, 0.1252], ["W", 0.2784, 0.4896, 0.0603], ["Se", 0.9438, 0.156, 0.994], ["Se", 0.9449, 0.1555, 0.1246], ["W", 0.4448, 0.8234, 0.0596], ["Se", 0.1109, 0.4882, 0.9955], ["Se", 0.1097, 0.4878, 0.1241], ["W", 0.444, 0.3221, 0.0586], ["Se", 0.1105, 0.9897, 0.9945], ["Se", 0.1146, 0.9933, 0.1223], ["W", 0.6101, 0.6545, 0.0605], ["Se", 0.2784, 0.3253, 0.9942], ["Se", 0.2784, 0.3224, 0.1245], ["W", 0.779, 0.9894, 0.0597], ["Se", 0.4435, 0.6558, 0.9956], ["Se", 0.4444, 0.6572, 0.1252], ["W", 0.6112, 0.1566, 0.0587], ["Se", 0.2781, 0.8221, 0.9942], ["Se", 0.2787, 0.8251, 0.1239], ["W", 0.7781, 0.4899, 0.0597], ["Se", 0.4451, 0.1567, 0.9932], ["Se", 0.4453, 0.1566, 0.1237], ["W", 0.9444, 0.8216, 0.06], ["Se", 0.6117, 0.4893, 0.9947], ["Se", 0.6099, 0.4871, 0.1247], ["W", 0.9434, 0.321, 0.0595], ["Se", 0.6123, 0.9892, 0.9943], ["Se", 0.612, 0.9907, 0.124], ["O", 0.141, 0.1058, 0.3387], ["O", 0.5728, 0.6378, 0.8846], ["Nd", 0.5138, 0.913, 0.465], ["O", 0.5678, 0.1259, 0.5113], ["O", 0.1469, 0.6168, 0.8726], ["O", 0.5249, 0.3534, 0.513], ["O", 0.4308, 0.1272, 0.751], ["O", 0.0994, 0.6677, 0.678], ["O", 0.6918, 0.0165, 0.7942], ["O", 0.1371, 0.9087, 0.7429], ["Sc", 0.9131, 0.793, 0.5059], ["Nd", 0.6047, 0.2784, 0.6946], ["Nd", 0.7163, 0.3375, 0.5533], ["O", 0.0288, 0.2302, 0.2741], ["Nd", 0.4118, 0.1892, 0.8412], ["O", 0.0044, 0.0789, 0.7555], ["Nd", 0.1857, 0.1626, 0.4848], ["Nd", 0.3834, 0.305, 0.3533], ["Sc", 0.2432, 0.8594, 0.6917], ["Nd", 0.2451, 0.1503, 0.7163], ["O", 0.9198, 0.3232, 0.3639], ["Nd", 0.9166, 0.8501, 0.7225], ["Nd", 0.8876, 0.7006, 0.2899], ["O", 0.5373, 0.5722, 0.5947], ["N", 0.7629, 0.753, 0.4542], ["O", 0.157, 0.1876, 0.6384], ["O", 0.271, 0.0217, 0.6476], ["N", 0.9447, 0.8255, 0.6318], ["Nd", 0.1975, 0.8139, 0.8172], ["Sc", 0.6499, 0.8739, 0.3394], ["Nd", 0.9997, 0.6369, 0.5974], ["Nd", 0.3881, 0.6862, 0.5946], ["Nd", 0.1386, 0.1251, 0.2528], ["Nd", 0.3257, 0.5713, 0.4018], ["O", 0.0192, 0.172, 0.4354], ["O", 0.0372, 0.8934, 0.238], ["O", 0.388, 0.6221, 0.4983], ["Sc", 0.8733, 0.962, 0.4349], ["Sc", 0.0264, 0.2013, 0.3561], ["Sc", 0.1012, 0.0075, 0.6028], ["N", 0.5971, 0.32, 0.3362], ["Nd", 0.0459, 0.1507, 0.8438], ["O", 0.358, 0.8656, 0.5343], ["O", 0.8295, 0.019, 0.3674], ["Sc", 0.6896, 0.6361, 0.3902], ["Nd", 0.6493, 0.8073, 0.8201], ["O", 0.1538, 0.3957, 0.8016], ["Nd", 0.5374, 0.5586, 0.715], ["N", 0.2507, 0.0492, 0.5452], ["Nd", 0.6519, 0.3746, 0.2476], ["Nd", 0.2866, 0.817, 0.2987], ["O", 0.3504, 0.5542, 0.6691], ["O", 0.1987, 0.6267, 0.3462], ["O", 0.9425, 0.2727, 0.8746], ["O", 0.7168, 0.7407, 0.3257], ["O", 0.0204, 0.3861, 0.6995], ["O", 0.4943, 0.4971, 0.4091], ["O", 0.2584, 0.254, 0.8741], ["O", 0.0996, 0.8081, 0.3402], ["O", 0.9623, 0.9926, 0.5363], ["Nd", 0.7172, 0.1784, 0.8566], ["Nd", 0.715, 0.4909, 0.8112], ["O", 0.5987, 0.1026, 0.4061], ["O", 0.8442, 0.4303, 0.6305], ["Nd", 0.8603, 0.1731, 0.7318], ["O", 0.2174, 0.3354, 0.5417], ["Sc", 0.5032, 0.9968, 0.7661], ["N", 0.8182, 0.331, 0.7835], ["Sc", 0.4072, 0.0282, 0.5862], ["O", 0.4396, 0.8931, 0.635], ["O", 0.3441, 0.1665, 0.4236], ["Nd", 0.3689, 0.4699, 0.8429], ["Nd", 0.0545, 0.444, 0.2924], ["Sc", 0.5485, 0.1089, 0.3308], ["O", 0.6356, 0.1653, 0.2531], ["O", 0.4487, 0.6364, 0.7791], ["N", 0.1495, 0.548, 0.5783], ["O", 0.6386, 0.0859, 0.7015], ["O", 0.7539, 0.5876, 0.2233], ["O", 0.8355, 0.9628, 0.8764], ["O", 0.3793, 0.2536, 0.2559], ["O", 0.0623, 0.937, 0.4442], ["O", 0.7491, 0.0065, 0.4786], ["O", 0.0435, 0.7197, 0.5044], ["O", 0.352, 0.0438, 0.3229], ["Sc", 0.9274, 0.4995, 0.7156], ["Sc", 0.1991, 0.9814, 0.3804], ["O", 0.5394, 0.225, 0.6085], ["O", 0.7461, 0.3672, 0.4488], ["O", 0.7545, 0.7128, 0.7822], ["O", 0.1521, 0.9843, 0.8516], ["Sc", 0.6409, 0.9455, 0.6525], ["O", 0.7479, 0.507, 0.7199], ["O", 0.1159, 0.504, 0.4457], ["Nd", 0.0618, 0.6589, 0.4131], ["O", 0.2189, 0.3789, 0.3515], ["Sc", 0.2213, 0.8914, 0.4973], ["O", 0.04, 0.5976, 0.7806], ["O", 0.6266, 0.3125, 0.8724], ["O", 0.5234, 0.9237, 0.304], ["O", 0.6858, 0.799, 0.6812], ["Nd", 0.3883, 0.3246, 0.5959], ["O", 0.165, 0.6463, 0.2379], ["O", 0.8686, 0.4756, 0.2908], ["O", 0.4382, 0.3372, 0.6814], ["Nd", 0.5717, 0.5733, 0.5035], ["O", 0.8433, 0.5995, 0.3777], ["O", 0.7842, 0.6376, 0.5519], ["Sc", 0.785, 0.4044, 0.3645], ["O", 0.6612, 0.8654, 0.5801], ["Nd", 0.0461, 0.3284, 0.6166], ["O", 0.8341, 0.1002, 0.6341], ["Sc", 0.0156, 0.4378, 0.8283], ["Sc", 0.7358, 0.7429, 0.6095], ["O", 0.8816, 0.2505, 0.5396], ["N", 0.4889, 0.3989, 0.7934], ["Sc", 0.1878, 0.4847, 0.5127], ["O", 0.5241, 0.7812, 0.3961], ["O", 0.2753, 0.8683, 0.4253], ["N", 0.3354, 0.8193, 0.751], ["Sc", 0.8215, 0.0457, 0.554], ["Nd", 0.2392, 0.5806, 0.7343], ["Nd", 0.8413, 0.2276, 0.448], ["Sc", 0.5411, 0.2288, 0.4538], ["O", 0.4554, 0.0072, 0.8415], ["H", 0.6358, 0.0849, 0.2421], ["H", 0.0126, 0.8563, 0.2036], ["H", 0.1482, 0.6475, 0.2015], ["H", 0.3855, 0.1758, 0.2691], ["H", 0.606, 0.6436, 0.9193], ["H", 0.1729, 0.614, 0.9078], ["H", 0.8378, 0.9197, 0.9082], ["H", 0.1528, 0.9903, 0.8891]]}, "definitions": "The barrier for holes is the channel's valence edge less the insulator's, and that for electrons is the insulator's conduction edge less the channel's. By our own rule, the glass's valence edge passes over one filled level for every 20 anions, which in oxides usually puts it 0.2 to 0.7 eV under the highest, and with nitrogen can put it further. Its conduction edge passes over up to as many empty levels that are spread over fewer than ten atoms.", "run_times": ["r²SCAN and HSE06 on the channel in our DFT code, 2 runs (3 to 12 atoms): 24 to 45 s each on 16 vCPUs (AMD EPYC, Intel Xeon).", "melt, quench and vibrations of the glass with PET-MAD, 6 runs (97 atoms): 1,267 to 1,972 s each on 4 vCPUs (AMD EPYC, Intel Xeon).", "r²SCAN relaxation of the glass in our DFT code, 6 runs (97 atoms): 132 to 431 s each on 16 vCPUs (AMD EPYC, Intel Xeon).", "levels of the glass in our DFT code, once with HSE06 and twice with dielectric-dependent PBE0, 6 runs (97 atoms): 214 to 606 s each on 16 vCPUs (AMD EPYC, Intel Xeon).", "melt and quench of the film with PET-MAD, 16 runs (133 atoms): 885 to 2,456 s each on 4 vCPUs (AMD EPYC, Intel Xeon).", "relaxation of the sheet on the film with PET-MAD and D3, 16 runs (169 atoms): 259 to 741 s each on 4 vCPUs (AMD EPYC, Intel Xeon).", "r²SCAN+rVV10 relaxation of the stack in our DFT code, 15 runs (169 atoms): 97 to 375 s each on 16 vCPUs (AMD EPYC, Intel Xeon).", "r²SCAN+rVV10 relaxation of the stack in our DFT code, with no result as it stopped with an error, 2 runs: 35 to 36 s each on 16 vCPUs (AMD EPYC)."]}